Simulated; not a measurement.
{"series": "A free film of a compound in the phase monoclinic (P2₁/c) with (001) faces, 2 layers of cations thick, with its lattice free, bare", "what_changes": "the compound", "about": "These values are gathered from the members' own records, and the series may have further members that aren't given here. A pair of members is compared in the methods that have both. The methods disagree on it if two put it in opposite orders, each by more than any stated margin, and it's otherwise too close to tell if one is within that margin. Signs are counted likewise. A percentage is null where the mean size is within the margin. Agreement between methods doesn't show that they're right.", "quantities": [{"quantity": "the film's energy over the compound's usual crystal, in meV per cation", "methods_and_checks": ["Single points, in VASP unless another code is named, on r²SCAN+rVV10 structures that the learned potential PET-MAD searched, at 0 K with static nuclei. One-shot HSE06 is HSE06's energy and levels on r²SCAN+rVV10's orbitals, without self-consistency. r²SCAN+rVV10's bare surface energies, as means over Wulff shapes, against 17 measured on oxides, nearly all by calorimetry on powders: 28% off on average (our mark is 25%), and 7 are too large in size; the changes between them are 79% off (mark 50%), and 37 of 49 go the right way. This missed our marks. The measurements disagree too: monoclinic ZrO2 has 3.45 J/m² by its heat of solution (Radha et al., 2009), and 1.93 by that of adsorbing water (Drazin and Castro, 2015). r²SCAN+rVV10's shifts of the outer atoms, against 18 from diffraction on TiO2, Al2O3, MgO and ZnO: 64% off on average (our mark is 40%), and 12 are too large in size; 16 of 18 have the right sign. This missed our marks. A search with twice the effort, from another seed, found a lower form, by over 0.02 J/m², in 0 of 40 bare films that keep their phase. The largest gain was 0.00 J/m², or 0% of their mean surface energy. The records give the forms so found, but a film with no such start may have missed as much."], "members": [{"member": "HfO2", "note": "It has left its phase, as it was cut.", "r²SCAN+rVV10": 928.7, "r²SCAN": 748.4, "PBEsol": 699.0, "LDA": 884.9, "one-shot HSE06": 619.5, "HSE06": 618.8}, {"member": "ZrO2", "note": "It has left its phase, as it was cut.", "r²SCAN+rVV10": 848.5, "r²SCAN": 678.9, "PBEsol": 633.4, "LDA": 823.9, "one-shot HSE06": 562.7, "HSE06": 565.5}, {"member": "Hf0.5Zr0.5O2", "note": "It has left its phase, as it was cut.", "r²SCAN+rVV10": 883.1, "r²SCAN": 708.1, "PBEsol": 662.1, "LDA": 850.9, "one-shot HSE06": 586.7, "HSE06": 587.8}], "agreement": {"margin": 8.0, "all methods": {"on_each_member's_sign": {"agree": 3, "disagree": 0}, "on_each_pair's_order": {"agree": 3, "disagree": 0}}, "r²SCAN against r²SCAN+rVV10": {"on_each_member's_sign": {"agree": 3, "disagree": 0}, "on_each_pair's_order": {"agree": 3, "disagree": 0}, "mean_difference": -175.0, "mean_absolute_difference_as_percent_of_the_mean_size": 19.7, "mean_absolute_difference_in_changes_between_members_as_percent_of_their_mean_size": 13.3}, "PBEsol against r²SCAN+rVV10": {"on_each_member's_sign": {"agree": 3, "disagree": 0}, "on_each_pair's_order": {"agree": 3, "disagree": 0}, "mean_difference": -222.0, "mean_absolute_difference_as_percent_of_the_mean_size": 25.0, "mean_absolute_difference_in_changes_between_members_as_percent_of_their_mean_size": 18.2}, "LDA against r²SCAN+rVV10": {"on_each_member's_sign": {"agree": 3, "disagree": 0}, "on_each_pair's_order": {"agree": 3, "disagree": 0}, "mean_difference": -33.5, "mean_absolute_difference_as_percent_of_the_mean_size": 3.8, "mean_absolute_difference_in_changes_between_members_as_percent_of_their_mean_size": 23.9}, "one-shot HSE06 against r²SCAN+rVV10": {"on_each_member's_sign": {"agree": 3, "disagree": 0}, "on_each_pair's_order": {"agree": 3, "disagree": 0}, "mean_difference": -297.0, "mean_absolute_difference_as_percent_of_the_mean_size": 33.5, "mean_absolute_difference_in_changes_between_members_as_percent_of_their_mean_size": 29.2}, "HSE06 against r²SCAN+rVV10": {"on_each_member's_sign": {"agree": 3, "disagree": 0}, "on_each_pair's_order": {"agree": 3, "disagree": 0}, "mean_difference": -296.0, "mean_absolute_difference_as_percent_of_the_mean_size": 33.4, "mean_absolute_difference_in_changes_between_members_as_percent_of_their_mean_size": 33.5}}}, {"quantity": "the film's gap, in eV", "methods_and_checks": ["Single points, in VASP unless another code is named, on r²SCAN+rVV10 structures that the learned potential PET-MAD searched, at 0 K with static nuclei. One-shot HSE06 is HSE06's energy and levels on r²SCAN+rVV10's orbitals, without self-consistency. The crystals' ionisation energies in HSE06, one-shot or self-consistent, against 9 from photoemission on oxides and GaN: 7% off on average (our mark is 10%), and 3 are too large in size; the changes between them are 71% off (mark 50%), and 24 of 27 go the right way. This missed our marks. A search with twice the effort, from another seed, found a lower form, by over 0.02 J/m², in 0 of 40 bare films that keep their phase. The largest gain was 0.00 J/m², or 0% of their mean surface energy. The records give the forms so found, but a film with no such start may have missed as much. One-shot gaps are wider than self-consistent ones by 10% in TiO2, 32% in CeO2, and within 5% of them in our other compounds that had both."], "members": [{"member": "HfO2", "note": "It has left its phase, as it was cut.", "r²SCAN+rVV10": 5.6, "one-shot HSE06": 6.9, "HSE06": 6.78}, {"member": "ZrO2", "note": "It has left its phase, as it was cut.", "r²SCAN+rVV10": 5.08, "one-shot HSE06": 6.33, "HSE06": 6.22}, {"member": "Hf0.5Zr0.5O2", "note": "It has left its phase, as it was cut.", "r²SCAN+rVV10": 5.31, "one-shot HSE06": 6.58, "HSE06": 6.47}], "agreement": {"margin": 0.05, "all methods": {"on_each_member's_sign": {"agree": 3, "disagree": 0}, "on_each_pair's_order": {"agree": 3, "disagree": 0}}, "one-shot HSE06 against r²SCAN+rVV10": {"on_each_member's_sign": {"agree": 3, "disagree": 0}, "on_each_pair's_order": {"agree": 3, "disagree": 0}, "mean_difference": 1.27, "mean_absolute_difference_as_percent_of_the_mean_size": 23.9, "mean_absolute_difference_in_changes_between_members_as_percent_of_their_mean_size": 9.6}, "HSE06 against r²SCAN+rVV10": {"on_each_member's_sign": {"agree": 3, "disagree": 0}, "on_each_pair's_order": {"agree": 3, "disagree": 0}, "mean_difference": 1.16, "mean_absolute_difference_as_percent_of_the_mean_size": 21.8, "mean_absolute_difference_in_changes_between_members_as_percent_of_their_mean_size": 7.7}}}, {"quantity": "the mean strain of the free lattice, in per cent", "methods_and_checks": ["Single points, in VASP unless another code is named, on r²SCAN+rVV10 structures that the learned potential PET-MAD searched, at 0 K with static nuclei. One-shot HSE06 is HSE06's energy and levels on r²SCAN+rVV10's orbitals, without self-consistency. It hasn't been checked against measurements. A search with twice the effort, from another seed, found a lower form, by over 0.02 J/m², in 0 of 40 bare films that keep their phase. The largest gain was 0.00 J/m², or 0% of their mean surface energy. The records give the forms so found, but a film with no such start may have missed as much."], "members": [{"member": "HfO2", "note": "It has left its phase, as it was cut.", "r²SCAN+rVV10": -1.45}, {"member": "ZrO2", "note": "It has left its phase, as it was cut.", "r²SCAN+rVV10": -1.31}, {"member": "Hf0.5Zr0.5O2", "note": "It has left its phase, as it was cut.", "r²SCAN+rVV10": -1.37}]}]}